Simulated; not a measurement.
{"formula": "InTaO4", "space_group": "Cmmm", "property": "Seebeck coefficient against doping and temperature", "of": {"carriers": "electrons"}, "method": {"name": "Boltzmann equation at a constant relaxation time, on HSE06's bands with spin–orbit coupling, as our own script fitted them to its levels and r²SCAN's", "program": "The DFT code and BoltzTraP2 26.3.1", "known_error": "In our only tests with gaps over 1 eV in r²SCAN, on three oxides and TiCoSb, whose gaps reach 2.2 eV, it fell short of all 14 measured coefficients, typically by a third."}, "notes": ["BoltzTraP2 interpolated the bands from 236 k-points that symmetry leaves distinct, and misses further points near the edges by about 1 meV.", "Each mass is that of one parabolic band with as many electrons and the same conductivity or Seebeck coefficient.", "The values without an axis are for grains of all orientations side by side.", "While one sign of carrier conducts, the coefficient depends on how the relaxation time changes with energy, and not on its length. The second set of values has scattering in proportion to the density of states, which in doped crystals missed measurements by more, nearly always falling short, and sometimes had the wrong sign.", "Doping only moves the Fermi level in the static crystal's bands, which is crude at 10²¹ per cm³. Phonon drag and polarons are left out, and whether the crystal can be so doped or so heated isn't calculated.", "The remaining notes are on the crystal's structure and ground state.", "In a wide-gap oxide of Ti, V, Nb, Ta, Mo or W, the gap in r²SCAN is typically 0 to 15% below the measured edge of absorption, by our tests."], "caution": "Some of these results are doubtful; see the notes after them.", "values": {"net_doping_per_cm3": [1e+18, 1e+19, 1e+20, 1e+21], "seebeck_coefficient_microvolt_per_K": {"300 K": [-460, -266, -104, -39], "600 K": [-561, -365, -183, -79], "900 K": [-631, -434, -246, -113]}, "seebeck_coefficient_with_scattering_by_density_of_states_microvolt_per_K": {"300 K": [-403, -212, -61, 6], "600 K": [-494, -298, -117, -4], "900 K": [-550, -352, -164, -29]}, "seebeck_coefficient_by_axis_microvolt_per_K": {"a": {"300 K": [-451, -257, -92, -11], "600 K": [-538, -341, -156, -25], "900 K": [-590, -392, -201, -43]}, "b": {"300 K": [-459, -265, -102, -23], "600 K": [-553, -356, -173, -43], "900 K": [-609, -412, -221, -63]}, "c": {"300 K": [-466, -272, -111, -48], "600 K": [-574, -378, -198, -97], "900 K": [-653, -456, -269, -135]}}, "conductivity_over_relaxation_time_1e18_per_ohm_m_s": {"300 K": [0.037, 0.36, 3.4, 23], "600 K": [0.033, 0.33, 3.1, 22], "900 K": [0.029, 0.29, 2.7, 21]}, "conductivity_over_relaxation_time_by_axis_1e18_per_ohm_m_s": {"a": {"300 K": [0.03, 0.3, 2.5, 9.6], "600 K": [0.024, 0.24, 2.1, 8.7], "900 K": [0.018, 0.18, 1.6, 7.6]}, "b": {"300 K": [0.023, 0.23, 2.1, 12], "600 K": [0.02, 0.2, 1.9, 11], "900 K": [0.017, 0.17, 1.5, 9.1]}, "c": {"300 K": [0.057, 0.56, 5.5, 48], "600 K": [0.054, 0.54, 5.3, 47], "900 K": [0.052, 0.51, 5.1, 46]}}, "fermi_level_above_the_conduction_band_bottom_eV": {"300 K": [-0.07, -0.01, 0.09, 0.33], "600 K": [-0.21, -0.08, 0.06, 0.31], "900 K": [-0.37, -0.19, 0.01, 0.28]}, "conductivity_mass_in_electron_masses": {"300 K": [0.77, 0.77, 0.84, 1.2], "600 K": [0.86, 0.86, 0.91, 1.3], "900 K": [0.98, 0.98, 1.0, 1.3]}, "seebeck_mass_in_electron_masses": {"300 K": [0.77, 0.78, 0.82, 1.3], "600 K": [0.85, 0.85, 0.89, 1.4], "900 K": [0.97, 0.98, 1.0, 1.4]}, "highest_power_factor_over_relaxation_time_1e10_W_per_m_K2_s": {"300 K": 3.8, "600 K": 14, "900 K": 27}, "doping_at_that_power_factor_per_cm3": {"300 K": 7e+19, "600 K": 1e+21, "900 K": 1e+21}, "seebeck_coefficient_at_that_power_factor_microvolt_per_K": {"300 K": -129, "600 K": -79, "900 K": -113}, "with_a_coefficient_of_at_least_100_microvolt_per_K": {"highest_power_factor_over_relaxation_time_1e10_W_per_m_K2_s": {"600 K": 12}, "doping_at_that_power_factor_per_cm3": {"600 K": 5e+20}, "seebeck_coefficient_at_that_power_factor_microvolt_per_K": {"600 K": -101}}, "gap_of_these_bands_eV": 4.15}, "structure": {"cell": {"a": 6.754, "b": 6.981, "c": 3.144}, "sites": [["In", "2a", 0, 0, 0], ["Ta", "2c", 0.5, 0, 0.5], ["O", "4h", 0.2104, 0, 0.5], ["O", "4i", 0, 0.3185, 0]], "relaxed_in": "r²SCAN", "starting_structure": "a calculated one from the Alexandria database"}, "ground_state": {"method": "r²SCAN", "program": "dft", "energy_above_hull_meV_per_atom": 52, "magnetic_order": "none"}, "notes_on_the_results": {"notes": ["The bands are r²SCAN's, corrected by a fit to HSE06's own levels at 67 k-points. Near the edges the fit misses a point that is left out of it by about 5 meV, on average.", "The bands have a gap of 4.15 eV, against a gap of 3.05 eV in r²SCAN with spin–orbit coupling.", "Within 0.3 eV of their bottom, the conduction bands have minima at Γ (one valley).", "The highest power factor is sought among the dopings of 10¹⁷ to 10²¹ per cm³ that give the coefficient the carriers' own sign, and leave the Fermi level within 0.5 eV of the gap. At 600 and 900 K it is still rising at one of those limits. At 600 K its coefficient is under 100 μV/K in size, so the carriers' own conduction of heat would leave a poor thermoelectric.", "The remaining notes are on the crystal's structure and ground state.", "The crystal lies 52 meV per atom above another structure of this formula, a measured one (COD 4329321) in space group P2/c."]}, "run_times": {"this_property": ["r²SCAN+SOC single point with band energies, 2 runs (6 atoms, 128 k-points): 5 s (bands at 97 k-points) and 5 s (bands at 113 k-points) on 16 vCPUs (AMD EPYC).", "r²SCAN+SOC single point with band energies, 3 runs (6 atoms, 128 k-points): from 9 s (bands at 31 k-points) to 14 s (bands at 19 k-points) on 4 vCPUs, summing to 32 s.", "Gaussian-process model of a hybrid's correction to the bands, 3 runs: 1 to 2 s each on 4 vCPUs, summing to 4 s.", "HSE06+SOC single point with band energies, 2 runs (6 atoms, 64 k-points, light settings): 13 s (bands at 20 k-points) and 15 s (bands at 28 k-points) on 16 vCPUs (AMD EPYC).", "BoltzTraP2, band interpolation and Boltzmann transport (6 atoms, 6 bands, 236 irreducible k-points): 6 s on 4 vCPUs (Intel Xeon).", "BoltzTraP2, band interpolation and search for valleys (6 atoms, 6 bands, 236 irreducible k-points): 3 s on 4 vCPUs (Intel Xeon).", "Together these used 13 vCPU-minutes."]}}